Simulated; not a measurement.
{"step": "C2H2* → 2 CH*", "face": "RhAl(110)", "about": "Part of a network of reactions for the thermal atomic layer deposition of RhAl on itself. The slab was cut from the crystal at rev-vdW-DF2's lattice (a = 2.990 Å), and is 6.4 Å thick, with its lowest 50% of atoms held and Al and Rh outermost. In rev-vdW-DF2 it had the lowest surface energy of 8 endings of 5 low-index faces that aren't polar, each in its smallest cell, at chemical potentials midway between those of the film's equilibria with its two neighbouring solids. In rev-vdW-DF2's tests of this slab with Cl, CO and an adatom, a finer k-mesh than the energies' moved an energy of adsorption by up to 0.04 eV (2.3%), a wider cell (where the site was the same) by 0.009 eV (0.5%), and more held layers by 0.06 eV (3.7%), where the percentages are of those energies' mean size.", "method": "Plane-wave PAW DFT in our DFT code. rev-vdW-DF2 made the structures and vibrations, from starts that learned potentials proposed, and r²SCAN+rVV10, optB88-vdW and RPBE are single points on those structures. optB88-vdW is close kin to rev-vdW-DF2, so their agreement shows little, and RPBE has no dispersion, so it binds large fragments too weakly. A star marks what is adsorbed. Each fragment is alone in its cell on a clean face, where a film that grows is crowded and rough. Energies are electronic, with no zero-point energy unless they say so. The slab is Al32Rh32, with its lowest 32 atoms held, in a cell of 1.01 nm² by 22.5 Å, with a dipole correction. Its k-mesh is 2×2 shifted for structures and 3×3 for energies, which are extrapolated from a Gaussian smearing of 0.2 eV. Each energy had a search for lower electronic states. rev-vdW-DF2's also tested for a magnet, and the other methods have spin only where it found one. Wavenumbers are with the slab held still, so by the reduced mass the stretch of a bond to one of its atoms is too low, by up to about half where that atom is much the lighter. Reactants and products are each at their lowest found, and apart, from runs that aren't among those timed here. Free molecules and solids were relaxed in rev-vdW-DF2 too, in cells and meshes of their own, and each method has one cutoff for them and the slab. Atoms count as bonded within 1.22 times the sum of their covalent radii plus 0.1 Å, and hollows of different stacking aren't told apart.", "search": "The learned potential PET-MAD began 18 scans and 40 guesses with the bonds half made, and refined the lowest, which it also tried at 24 other places. Another learned potential climbed from 32 copies of the lowest tops. DFT tried 1 of the lowest paths, and a lower one may exist. Moves between sites and conformers are taken to be faster than the step. One calculator jumped between all these structures, which is the likely cause of any warning on its trajectory's energy.", "known_errors": ["Against 15 barriers of small molecules on Ru, Rh, Ir and NiAl, derived from measurements (three are those of functionals that match molecular beams, one of them RPBE), the mean absolute error was 0.41 eV (46% of the mean size) in rev-vdW-DF2, 0.50 (55%) in r²SCAN+rVV10, 0.35 (39%) in optB88-vdW and 0.16 (18%) in RPBE. On average rev-vdW-DF2 put the 7 from the gas 0.56 eV (77%) too low, the 5 splittings on the surface 0.29 eV (31%) too low and the 3 recombinations 0.28 eV (22%) too high. In rev-vdW-DF2, 29 differences between them of over 0.2 eV (0.87 on average) were 58% off, and 86% had the right sign. So rev-vdW-DF2 missed our pass mark (0.2 eV and 25%, with differences under 50% off and 85% right in sign). RPBE met it. Trends between faces are barely tested. No measured case had a halogen, a precursor or a large ligand, or was on Mo or a silicide.", "A random 162 steps were searched again on PET-MAD alone, about three times as hard and from another seed. In rev-vdW-DF2 its top was over 0.1 eV lower (about 14% of a typical barrier) in 24, and that much higher in 11. Only 10 of the lower ones were converged saddles that lead to the products, and those were at most 0.5 eV lower.", "As a test of the program alone, VASP made r²SCAN+rVV10 single points on the same structures for 1099 steps of smaller fragments without spin. Its barriers differed from our DFT code's by a mean 0.004 eV (0.6% of their mean size), and by at most 0.03."], "outcome": "The top is a saddle that was converged on DFT's forces, with a negative curvature along its mode. DFT relaxations from its two sides gave the structures before and after it. Those could stop at 0.05 eV/Å, so either may be a shelf and no true minimum.", "top_above_the_reactants_eV": {"rev-vdW-DF2": 2.02, "r²SCAN+rVV10": 2.14, "optB88-vdW": 2.01, "RPBE": 2.1, "range": "0.13 eV, 6% of their mean size (0.13 eV without RPBE)"}, "top_above_the_free_molecule_eV": {"rev-vdW-DF2": -0.36, "r²SCAN+rVV10": -0.53, "optB88-vdW": -0.23, "RPBE": 0.39, "range": "0.92 eV, 244% of their mean size (0.30 eV without RPBE)", "signs": "differ, but only by RPBE's"}, "reaction_energy_eV": {"rev-vdW-DF2": 1.41, "r²SCAN+rVV10": 1.43, "optB88-vdW": 1.29, "RPBE": 1.54, "range": "0.25 eV, 18% of their mean size (0.14 eV without RPBE)", "signs": "agree"}, "rates": {"about": "By transition-state theory, at kT/h over the highest in free energy of the top and the two sides, with no tunnelling, diffusion or count of equivalent paths. Where two fragments meet, a constant is per site, and is to be multiplied by both coverages. The adsorbate's atoms vibrate harmonically on a rigid slab, with imaginary modes and those under 50 cm⁻¹ raised to that, which understates the entropy of what is loosely bound.", "°C": [200, 300, 400], "forward": {"rev-vdW-DF2_zero_point_change_to_the_top_eV": -0.1, "rev-vdW-DF2_prefactor_over_the_top_at_300_°C_per_s": "8.0e+12", "log10_rate_constant_per_s": {"rev-vdW-DF2": [-7.7, -4.0, -1.5], "r²SCAN+rVV10": [-9.0, -5.1, -2.4], "optB88-vdW": [-7.6, -4.0, -1.4], "RPBE": [-8.5, -4.7, -2.0], "range": [1.4, 1.1, 1.0], "range_without_RPBE": [1.4, 1.1, 1.0]}}, "backward": {"rev-vdW-DF2_zero_point_change_to_the_top_eV": 0.0, "rev-vdW-DF2_prefactor_over_the_top_at_300_°C_per_s": "6.0e+12", "log10_rate_constant_per_s": {"rev-vdW-DF2": [6.2, 7.4, 8.2], "r²SCAN+rVV10": [5.2, 6.5, 7.5], "optB88-vdW": [5.1, 6.4, 7.4], "RPBE": [6.8, 7.9, 8.6], "range": [1.7, 1.5, 1.2], "range_without_RPBE": [1.1, 1.0, 0.8]}}, "from_the_gas": {"about": "Of an ideal gas that is trapped at every collision, and then either leaves or takes this step, on 15 sites a nm².", "collisions_per_site_and_s_at_10_Pa": [16000.0, 14000.0, 13000.0], "log10_chance_per_collision": {"rev-vdW-DF2": [-0.3, -0.7, -1.1], "r²SCAN+rVV10": [0.0, -0.1, -0.2], "optB88-vdW": [-1.3, -1.7, -2.0], "RPBE": [-8.0, -7.2, -6.7], "range": [8.0, 7.1, 6.5], "range_without_RPBE": [1.3, 1.6, 1.8]}}}, "in_rev-vdW-DF2": {"apart": {"C2H2*": "C to 2 Al and 1 Rh (×2)", "CH*": "C to 2 Al and 2 Rh"}, "along_the_path": {"before": {"eV_against_the_top_on_the_structures_mesh": -1.48, "parting_C1–C3_Å": 1.4, "bonded": "C to 2 Al and 1 Rh; C to 1 Al and 2 Rh"}, "top": {"eV_against_the_top_on_the_structures_mesh": 0.0, "parting_C1–C3_Å": 2.29, "bonded": "C to 2 Al and 2 Rh; C to 1 Al and 2 Rh"}, "after": {"eV_against_the_top_on_the_structures_mesh": -0.46, "parting_C1–C3_Å": 3.13, "bonded": "C to 2 Al and 2 Rh; C to 1 Al and 2 Rh"}}, "at_the_top": {"bonds_to_the_slab_Å": {"C1–Al(s)": [1.97, 2.01], "C1–Rh(s)": [2.33, 2.49], "C3–Rh(s)": [1.96, 2.0], "C3–Al(s)": [2.33]}, "own_bonds_Å": {"C1–H2": 1.1, "C3–H4": 1.1}, "bader_charge_e": -1.72, "bader_charges_e": {"C1": -1.34, "H2": 0.06, "C3": -0.53, "H4": 0.09}, "work_function_eV": {"clean": 5.05, "with_it": 4.72}, "d_band_centre_of_the_bonded_atoms_when_clean_eV": -1.61, "largest_move_of_a_slab_atom_Å": 0.28, "wavenumbers_cm-1": "274i 214 417 451 521 574 673 737 807 829 3016 3025", "structure_Å": "C1 0.00 0.00 1.09; H2 -0.11 -0.13 2.17; C3 2.28 0.17 1.26; H4 2.20 0.14 2.35; Al(s) 0.78 1.50 0.07; Al(s) -1.02 -1.33 -0.02; Rh(s) -1.79 1.19 -0.16; Rh(s) 1.63 -1.19 -0.06; Rh(s) 3.31 1.13 -0.10"}}, "notes": ["No barrier was sought between the gas and its adsorbed state."], "run_times": ["a search for a fragment's poses with the learned potential PET-MAD (68 atoms): 132 s on 16 vCPUs (Intel Xeon).", "a search for a step's saddles with the learned potential PET-MAD (68 atoms): 215 s on 16 vCPUs (AMD EPYC).", "rev-vdW-DF2 search for a saddle and its ends in our DFT code, with the learned potential PET-MAD choosing the steps (68 atoms): 214 s on 16 vCPUs (AMD EPYC).", "rev-vdW-DF2 relaxation of a slab in our DFT code (64 atoms): 21 s on 16 vCPUs (AMD EPYC).", "rev-vdW-DF2 single point on a slab in our DFT code, with a search for lower electronic states, 3 runs (64 to 68 atoms): 12 to 139 s each on 16 vCPUs (AMD EPYC).", "r²SCAN+rVV10 single point on a slab in our DFT code, with a search for lower electronic states, 2 runs (64 to 68 atoms): 55 to 76 s each on 16 vCPUs (AMD EPYC).", "optB88-vdW single point on a slab in our DFT code, with a search for lower electronic states, 2 runs (64 to 68 atoms): 19 to 90 s each on 16 vCPUs (AMD EPYC, Intel Xeon).", "RPBE single point on a slab in our DFT code, with a search for lower electronic states, 2 runs (64 to 68 atoms): 16 to 37 s each on 16 vCPUs (AMD EPYC, Intel Xeon).", "searches for saddles and their ends with a learned potential, and not DFT (68 atoms): 12 s on one shared H100.", "rev-vdW-DF2 force constants of an adsorbate by finite differences in our DFT code (68 atoms): 696 s on 16 vCPUs (Intel Xeon)."]}